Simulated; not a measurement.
{"formula": "Tl3Ca2PaSe6", "space_group": "C2/m", "property": "refractive index and optical absorption", "method": {"name": "r²SCAN+rVV10 by independent particles, moved to HSE06's gap, without excitons, local fields, phonons or spin–orbit coupling", "program": "dft", "known_error": "In our tests on 54 crystals with direct gaps over 1.2 eV, it missed the refractive index measured below the gap by 3% on average, while Abbe numbers were about a quarter too high, and absorption near the edge was often only half the measured."}, "notes": ["If p, d or f levels of Tl and Pa form a band edge, spin–orbit coupling mixes them, which can brighten a weak or forbidden transition, though not one that parity forbids. r²SCAN+rVV10 misplaces the f levels of Pa, so the transitions from or to them are unreliable.", "The onsets share the error of HSE06's gap. In our three tests on gaps that end in an empty f level, HSE06 without spin–orbit coupling lay 0 to 1.1 eV above the measured optical gap.", "Coordinates of k are in the reciprocal axes of the conventional cell.", "The remaining notes are on the crystal's structure and ground state.", "Few compounds of Pa have been made, so a missing competing phase is likelier than usual.", "The gap in r²SCAN+rVV10 is typically 20 to 30% too narrow, by our tests.", "With spin–orbit coupling a gap in r²SCAN+rVV10 is usually too narrow, so it needn't be nearer the real one than the gap without."], "caution": "Some of these results are doubtful; see the notes after them.", "values": {"refractive_index_at_long_wavelengths": 2.63, "electronic_permittivity": 6.9, "refractive_index_at_589_nm": 2.86, "refractive_index_at_589_nm_by_polarisation": {"along a": 2.8, "along b": 2.81, "perpendicular to the ab plane": 2.98}, "birefringence_at_long_wavelengths": 0.139, "birefringence_at_589_nm": 0.179, "abbe_number": null, "onset_of_direct_absorption_at_1_per_μm_eV": 2.69, "onset_above_band_gap_eV": 0.61, "onset_of_direct_absorption_at_10_per_μm_eV": 3.09, "direct_absorption_at_589_nm_per_μm": 0, "efficiency_of_an_ideal_solar_cell_0.5_μm_thick_by_direct_absorption_percent": 7.6}, "structure": {"cell": {"a": 7.277, "b": 12.566, "c": 8.006, "beta": 107.41}, "sites": [["Tl", "2a", 0, 0, 0], ["Tl", "4g", 0, 0.3296, 0], ["Ca", "4h", 0, 0.166, 0.5], ["Pa", "2d", 0, 0.5, 0.5], ["Se", "4i", 0.2569, 0, 0.7129], ["Se", "8j", 0.2262, 0.3428, 0.7062]], "relaxed_in": "r²SCAN+rVV10", "starting_structure": "a calculated one from the Alexandria database"}, "ground_state": {"method": "r²SCAN+rVV10", "program": "dft", "energy_above_hull_meV_per_atom": 0, "magnetic_order": "none"}, "notes_on_the_results": {"notes": ["Every transition is moved up by 0.70 eV, which makes the least direct gap 2.12 eV, as in HSE06. The band gap in HSE06 is 2.09 eV, and without phonons nothing is absorbed between the two.", "The transition across r²SCAN+rVV10's least direct gap, at the zone-boundary point k = (0, 0, 0.5), is forbidden or nearly so: its Kane energy 2|p|²/m is under 0.01 eV. The first transition at that point whose mean Kane energy is 1 eV or more lies 1.67 eV higher.", "Direct absorption that is under 1 per μm, but can still matter in a thick piece, begins at the least direct gap of 2.12 eV.", "The polarisations' onsets lie close together: their spread, from where one reaches 1 per μm to where all do, is 0.05 eV.", "Up to 9 eV, the mean ε₂, smoothed by 0.1 eV, has peaks of 7.0 at 3.7 eV and 13 at 5.1 eV.", "The mean index rises by 0.2492 from 656 to 486 nm, for an Abbe number of 7.5, which doesn't count, since the crystal absorbs at or near those wavelengths.", "Sunlight (AM1.5G) offers 12.7 mA/cm² above the band gap of 2.09 eV, of which a film 500 nm thick on a mirror, with no reflection at its front, absorbs 4.7. With only the radiative loss of a perfect absorber with that gap, a film's efficiency would be 7.6%.", "Spin–orbit coupling, which is left out, narrows the least direct gap by 0.10 eV, and may move the onsets by as much. The absorption at 589 nm could then be much stronger."]}, "run_times": {"this_property": ["HSE06 single point with band energies (12 atoms, 45 k-points, bands at 6 k-points): 5.0 min on 16 vCPUs (AMD EPYC).", "r²SCAN+rVV10 single point with independent-particle optics (12 atoms, 48 k-points, 168 bands, k·p interpolation between the k-points): 79 s on 4 vCPUs (AMD EPYC).", "r²SCAN+rVV10 single point with independent-particle optics (12 atoms, 48 k-points, 1 k-point for the optics, 42 empty bands): 33 s on 4 vCPUs (AMD EPYC).", "Together these used 87 vCPU-minutes."]}}